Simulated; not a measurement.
{"formula": "AgC5O3NH4S", "space_group": "C2", "property": "Pockels effect", "method": {"name": "r²SCAN perturbation theory for χ⁽²⁾, the Raman tensors and the Born charges, and r²SCAN+rVV10 finite displacements for the vibrations at Γ, in a clamped cell at 0 K and at low optical frequency", "program": "The DFT code, with our own scripts for combining those by Veithen, Gonze and Ghosez's formula", "known_error": "The error of these figures isn't known, since our tests against measurement counted no such run."}, "notes": ["The groups that contain hydrogen are held in one orientation here. In a real crystal such groups often turn or are disordered, which can average their share of the effect away.", "The remaining notes are on the crystal's structure and ground state.", "r²SCAN+rVV10 puts Cu's and Ag's filled d levels too high, so such a compound's gap is typically 0.6 to 1.1 eV too narrow, and can close."], "values": {"largest_r_pm_per_V": null, "largest_n3r_pm_per_V": null, "largest_n3r_over_the_permittivity_along_the_field_pm_per_V": null}, "structure": {"cell": {"a": 14.829, "b": 5.332, "c": 7.956, "beta": 95.23}, "sites": [["Ag", "2a", 0, 0, 0], ["Ag", "2b", 0, 0.1071, 0.5], ["C", "4c", 0.1434, 0.2584, 0.2575], ["C", "4c", 0.165, 0.8707, 0.3848], ["C", "4c", 0.2174, 0.5429, 0.7646], ["C", "4c", 0.2278, 0.2491, 0.1952], ["C", "4c", 0.2498, 0.3485, 0.6707], ["O", "4c", 0.0474, 0.6415, 0.6889], ["O", "4c", 0.0889, 0.2583, 0.8448], ["O", "4c", 0.1078, 0.6678, 0.9853], ["N", "4c", 0.1132, 0.075, 0.3532], ["H", "4c", 0.0988, 0.4172, 0.2314], ["H", "4c", 0.1358, 0.7252, 0.4582], ["H", "4c", 0.2092, 0.1828, 0.6425], ["H", "4c", 0.2499, 0.9005, 0.8817], ["S", "4c", 0.105, 0.528, 0.8264]], "relaxed_in": "r²SCAN+rVV10", "starting_structure": "a measured one from the Crystallography Open Database"}, "ground_state": {"method": "r²SCAN+rVV10", "program": "dft", "energy_above_hull_meV_per_atom": 286, "magnetic_order": "none"}, "notes_on_the_results": {"notes": ["This run failed a check, so its figures are only in these notes, as calculated, and aren't given as values. The clamped permittivity, which follows the same vibrations, rests on a polar vibration so soft, at 33 cm⁻¹, that a small error in the forces would change it by more than a fifth. That vibration's kinetic energy is 55% Ag and 28% O. The polar vibrations' springs are so weak, above all that of the one at 29 cm⁻¹, that an error of 0.06 eV/Å² in the force constants could change the result by more than a quarter. That vibration's kinetic energy is 74% Ag and 12% O.", "The electrons' response keeps r²SCAN's own gap, which is about 2.6 eV on its k-mesh, though a mesh can miss the band edges. The cell is clamped, as above its acoustic resonances, so the part that a piezoelectric strain adds is left out.", "r in pm/V, with its electrons' and its ions' parts in brackets, and x along a, y along b and z normal to both: r₄₃ = −3.60 (−0.17, −3.43), r₄₁ = −1.96 (+0.34, −2.30), r₅₂ = +1.70 (+0.28, +1.42), r₁₂ = −0.89 (−0.27, −0.62), r₆₃ = +0.82 (+0.29, +0.54), r₆₁ = +0.77 (−0.34, +1.12), and the other independent entries are smaller.", "The largest coefficient for any polarisation of the light and direction of the field is 4.25 pm/V, for light polarised at θ = 47° from z and φ = 105° from x, and a field at θ = 30° from z and φ = 3° from x. The clamped permittivity along that field is 8.15.", "Of that coefficient, taken as positive, the electrons give 0.00 pm/V and the ions +4.24. The ions' largest parts come from the vibrations at 29 cm⁻¹ (+2.86 pm/V, with its kinetic energy 74% on Ag and 12% on O) and 52 cm⁻¹ (+0.87 pm/V, with 53% on Ag, 24% on O and 13% on C). An assumed error of 0.06 eV/Å² in the force constants could change the largest r by about 1.95 pm/V.", "The electrons' refractive index n at low frequency is 1.650 for light polarised at θ = 21° from z and φ = 0° from x; 1.767 along b; 1.937 at θ = 69° from z and φ = 180° from x (x lies along a, and z is normal to a and b). A field E changes the refractive index n by −n³rE/2.", "The product n³r reaches 23.6 pm/V, for light polarised at θ = 52° from z and φ = 120° from x, and a field at θ = 32° from z and φ = 17° from x. There n is 1.793 and r is 4.09 pm/V, of which the electrons give +0.04 pm/V and the ions +4.05. The ions' largest parts come from the vibrations at 29 cm⁻¹ (+2.88 pm/V, with its kinetic energy 74% on Ag and 12% on O) and 52 cm⁻¹ (+1.04 pm/V, with 53% on Ag, 24% on O and 13% on C). An assumed error of 0.06 eV/Å² in the force constants could change the r in the largest n³r by about 1.90 pm/V.", "The ratio of n³r to the clamped permittivity along the field reaches 2.90 pm/V, for about the same light and field as n³r. That permittivity is 8.07."]}, "run_times": {"this_property": ["r²SCAN DFPT Raman tensors and χ⁽²⁾ with their ground state (30 atoms, 75 k-points, further k-points of its own for the field's response): 1.9 min on 16 vCPUs (Intel Xeon).", "r²SCAN+rVV10 finite-difference Γ-point phonons with their ground state (30 atoms, 50 k-points): 21 min on 16 vCPUs (Intel Xeon).", "r²SCAN DFPT permittivity and Born charges with their ground state (30 atoms, 50 k-points, further k-points of its own for the field's response): 12 s on 16 vCPUs (AMD EPYC).", "Together these used 6.2 vCPU-hours."]}}